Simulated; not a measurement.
{"formula": "Fe23O25", "space_group": "P-1", "property": "effective masses", "method": {"name": "r²SCAN+U without spin–orbit coupling or phonons, as the bare bands' conductivity masses, averaged over each edge's carriers at 300 K", "program": "The DFT code and BoltzTraP2 26.3.1"}, "notes": ["A carrier's mass is the harmonic mean over directions.", "The distance to the next band is the least at one k-point, among the states within 0.1 eV of the edge.", "A density-of-states mass is that of one band with both spins which would hold as many carriers.", "The moments are held in their order, which a real crystal may have lost at 300 K. Another order, even of nearly the same energy, can halve or double a heavy mass.", "Values are capped at 50 mₑ. A heavier mass is only rough, and the interpolation's noise can make it far too light.", "The calculated cell is nearly 25 copies of a smaller one. That folds the bands, so the next band can be the same one, brought from another wavevector.", "These masses can depend strongly on the U, and with the same U two codes differed by a quarter in one of our tests. Real carriers in such a crystal may hop as small polarons, which are left out.", "The remaining notes are on the crystal's structure and ground state.", "In our tests on oxides, the gap in r²SCAN with a U missed measured ones by 0.5 eV on average, and was about as often too wide as too narrow.", "r²SCAN+U can choose the wrong magnetic order, or give one to a crystal that really has none."], "caution": "Some of these results are doubtful; see the notes after them.", "structure": {"cell": {"a": 6.769, "b": 6.731, "c": 11.873, "alpha": 87.49, "beta": 74.14, "gamma": 72.7}, "sites": [["Fe", "1a", 0, 0, 0], ["Fe", "2i", 0.0352, 0.417, 0.8745], ["Fe", "2i", 0.1164, 0.1835, 0.6397], ["Fe", "2i", 0.1549, 0.6088, 0.5279], ["Fe", "2i", 0.1975, 0.0046, 0.3885], ["Fe", "2i", 0.2303, 0.3982, 0.2798], ["Fe", "2i", 0.2683, 0.8145, 0.1603], ["Fe", "2i", 0.3139, 0.2042, 0.0428], ["Fe", "2i", 0.3524, 0.5991, 0.9158], ["Fe", "2i", 0.3736, 0.9937, 0.7955], ["Fe", "2i", 0.4311, 0.4163, 0.6811], ["Fe", "2i", 0.4833, 0.803, 0.56], ["O", "1h", 0.5, 0.5, 0.5], ["O", "2i", 0.0241, 0.6968, 0.959], ["O", "2i", 0.0549, 0.1073, 0.819], ["O", "2i", 0.116, 0.4728, 0.6985], ["O", "2i", 0.1603, 0.9038, 0.5594], ["O", "2i", 0.1867, 0.3067, 0.4636], ["O", "2i", 0.2379, 0.6829, 0.3368], ["O", "2i", 0.2932, 0.0988, 0.2242], ["O", "2i", 0.3193, 0.4867, 0.097], ["O", "2i", 0.341, 0.9201, 0.9694], ["O", "2i", 0.3965, 0.2903, 0.8454], ["O", "2i", 0.423, 0.6982, 0.7366], ["O", "2i", 0.4539, 0.1092, 0.6289]], "relaxed_in": "r²SCAN+U (U = 2.5 eV on Fe)", "starting_structure": "a calculated one from the Materials Project"}, "values": {"electron_mass_mₑ": "over 50", "electron_masses_by_direction_mₑ": {"at 16° from [110]": "over 50", "at 17° from [1−10]": "over 50", "at 6° from the normal to the ab plane": "over 50"}, "electron_density_of_states_mass_mₑ": 21, "effective_density_of_conduction_states_at_300_K_per_cm3": 2.4e+21, "distance_to_the_next_conduction_band_of_its_spin_eV": 0.05, "distance_to_the_conduction_bottom_of_the_other_spin_eV": 0.01, "hole_mass_mₑ": 50, "hole_masses_by_direction_mₑ": {"at 4° from a": 23, "at 17° from [01−1]": "over 50", "at 19° from [1−1−1]": "over 50"}, "hole_density_of_states_mass_mₑ": 9.9, "effective_density_of_valence_states_at_300_K_per_cm3": 7.8e+20, "distance_to_the_next_valence_band_of_its_spin_eV": 0.08, "distance_to_the_valence_top_of_the_other_spin_eV": 0.09}, "ground_state": {"method": "r²SCAN+U", "program": "dft", "energy_above_hull_meV_per_atom": 46, "magnetic_order": "ferrimagnetic", "kind_of_order_is_decided_in_this_method": false}, "notes_on_the_results": {"notes": ["Electrons: 300 mₑ at 16° from [110], 570 at 17° from [1−10] and 1800 at 6° from the normal to the ab plane, with a harmonic mean of 540. Their density-of-states mass, that of one band with both spins which would hold as many carriers as all their valleys do, is 20.8 mₑ. At the edge's own wavevector, the next band of its spin lies 0.10 eV higher. Among the states within 0.1 eV of the edge, that vertical distance falls to about 0.05 eV. The other spin's edge lies about 0.01 eV higher.", "Holes: 23.2 mₑ at 4° from a, 79 at 17° from [01−1] and 230 at 19° from [1−1−1], with a harmonic mean of 49.9. Their density-of-states mass, that of one band with both spins which would hold as many carriers as all their valleys do, is 9.88 mₑ. At the edge's own wavevector, the next band of its spin lies 0.17 eV lower. Among the states within 0.1 eV of the edge, that vertical distance falls to about 0.08 eV. The other spin's edge lies about 0.09 eV lower.", "The remaining notes are on the crystal's structure and ground state.", "Started from a learned potential's guess instead, DFT relaxes the crystal into another form, with space group P-1 and 10.42 Å³ per atom, which is 10 meV per atom lower, and which the energy above the hull doesn't count.", "The lowest calculated mixture of competing phases rests on the fitted energy of Fe, with which that metal's compounds are usually off by 0.1 eV for each of its atoms, and seldom by over 0.3. Alloys and other metal-rich compounds of Fe are left out in r²SCAN+U, and one of them might lower the mixture.", "The magnetic order is undecided, since a search that included doubled cells couldn't be completed, and an order in one may lie lower.", "In its magnetic order, a distortion shifts atoms by up to 0.03 Å, which is averaged out in the structure that is given."], "on_the_method": {"known_error": "We have no test on magnets or on bands as narrow as its electrons' and holes', whose masses depend strongly on the functional and the U, and whose real carriers often hop as small polarons."}}, "run_times": {"this_property": ["r²SCAN+U single point with band energies, 6 runs (48 atoms, 90 k-points, spin-polarised): from 4.0 min (bands at 56 k-points) to 9.0 min (bands at 160 k-points) on 16 vCPUs (AMD EPYC), summing to 42 min.", "BoltzTraP2, band interpolation and Boltzmann transport (48 atoms, 27 bands, 56 irreducible k-points): 5 s on 4 vCPUs (AMD EPYC).", "Together these used 11 vCPU-hours."]}}